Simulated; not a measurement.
{"formula": "Ti3Cu4In2", "space_group": "P-3m1", "property": "magnetic ground state among collinear orders", "method": {"name": "r²SCAN", "program": "dft", "known_error": "On metals with no moment on V to Ni or in an f shell in our tests, it told rightly whether a magnet has a net moment or is an antiferromagnet in 4 of 7, gave moments to 7 of 18 that have no magnetic order, and made weak magnets' moments several times too large. Its competing phases and elements may have used one too. Put on one zero, their energies agreed within 0.13 meV per atom in nine of ten, but about one magnetic run in fifty ended in another state."}, "notes": ["The moments are spins alone, and a site's is that within a sphere whose radius is about 0.4 of its atom's shortest bond.", "A label such as Ti1 counts that element's sites, in the structure's order.", "r²SCAN can give a metal moments that are too large, or that the real one lacks, and can choose the wrong order."], "caution": "Some of these results are doubtful; see the notes after them.", "values": {"magnetic_order": "ferromagnetic", "kind_of_order_is_decided_in_this_method": true, "net_moment_μB_per_formula_unit": 1.8, "magnetisation_T": 0.15, "site_moments_μB": {"Ti1": -0.36, "Ti2": 0.84, "Cu1": 0.05}, "spin_polarisation_at_fermi_level_percent": -11, "list_of_orders": [{"order": "parallel spins", "energy_meV_per_magnetic_atom": 0}, {"order": "spins opposed in none of the Ti2–Ti2 pairs at 2.82 Å and all at 7.45 Å (0.8 μB on only 2/3 of the Ti)", "energy_meV_per_magnetic_atom": 10.6}, {"order": "spins opposed in 1/6 of the Ti2–Ti2 pairs at 2.82 Å, 5/6 of the Ti1–Ti2 pairs at 4.32 Å and 1/3 of the Ti2–Ti2 pairs at 7.45 Å", "energy_meV_per_magnetic_atom": 35}]}, "structure": {"cell": {"a": 4.385, "c": 8.247}, "sites": [["Ti", "1a", 0, 0, 0], ["Ti", "2d", "1/3", "2/3", 0.4245], ["Cu", "2c", 0, 0, 0.349], ["Cu", "2d", "1/3", "2/3", 0.0972], ["In", "2d", "1/3", "2/3", 0.7765]], "relaxed_in": "r²SCAN", "starting_structure": "a calculated one from the Alexandria database"}, "ground_state": {"method": "r²SCAN", "program": "dft", "energy_above_hull_meV_per_atom": 31}, "notes_on_the_results": {"notes": ["By their coarse meshes of k-points, the list's energies can be several meV off.", "The polarisation is averaged over about 0.1 eV, and is negative since it favours the minority spin.", "The opposed moments on Ti are too small to count in the order's name, and over 0.5 μB they would make it ferrimagnetic.", "This is the lowest state found from 12 collinear starts. The list's distances and energies, per magnetic atom, are from rougher runs with fewer k-points, on the structure relaxed from parallel spins. With the full k-points, and relaxed only where that promised a gain, the best other state lies 9.6 meV per magnetic atom higher. The list leaves out further states, from +58 up. The atoms that count as magnetic here are 2/3 of the Ti."]}}